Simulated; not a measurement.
{"formula": "ZnGeAsP", "space_group": "Cc", "property": "point defect", "of": {"defect": "Li on Zn's site"}, "method": {"name": "DD-RSH-CAM supercell at one k-point, with the atoms held where r²SCAN left them after a search in PBEsol, and corrected for its size", "program": "VASP 6.6.1, with our DFT code for the band gap and the permittivities, and pydefect 0.10.1 for the correction", "known_error": "Four deep acceptors' levels were 0.4 to 1.2 eV deeper than measured."}, "notes": ["Charges from +1 to −1 were calculated, in a supercell of 48 atoms whose images lie 10.3 Å apart. There, at one mean-value k-point, away from Γ, VASP relaxed eight defect structures with PBEsol, and then, with r²SCAN, the best at each charge that the defect held. A relaxation stops, often at its first step in the second functional, once it is predicted to gain under 4 meV more in the first or 8 meV in the second, and that gain is counted. One that runs out of steps may have up to 50 meV left. The size correction (after Kumagai and Oba) uses a static permittivity of 13.3 to 13.7 by axis.", "Only the nearest neighbours are listed, so longer bonds may be left out.", "A shallow level's depth isn't the hybrid's own, since the model takes its mass and permittivity from the study in r²SCAN.", "The remaining notes are on the crystal's structure and ground state.", "The gap in r²SCAN is typically 20 to 30% too narrow, by our tests."], "caution": "Some of these results are doubtful; see the notes after them.", "values": {"host_band_gap_eV": 1.69, "stable_charges": [0, -1], "transition_levels": [{"charges": "0/-1", "above_valence_band_eV": 0.03, "below_conduction_band_eV": 1.66, "kind": "shallow acceptor"}]}, "structure": {"cell": {"a": 7.87, "b": 7.863, "c": 6.72, "beta": 125.5}, "sites": [["Zn", "4a", 0, 0.1345, 0], ["Ge", "4a", 0.0136, 0.3798, 0.5001], ["As", "4a", 0.1341, 0.1245, 0.7501], ["P", "4a", 0.1317, 0.3781, 0.2505]], "relaxed_in": "r²SCAN", "starting_structure": "a calculated one from the Open Quantum Materials Database"}, "ground_state": {"method": "r²SCAN", "program": "our DFT code", "energy_above_hull_meV_per_atom": 3, "magnetic_order": "none"}, "notes_on_the_results": {"notes": ["VASP then ran DD-RSH-CAM on two of the defect's structures and on the perfect cell, with the atoms held. Those are the states that were stable in r²SCAN or might become so, and the hybrid hasn't tested any other charge. The valence-band top is the perfect cell's highest level, moved by r²SCAN's step from its k-point to the true top, and the gap of 1.7 eV is DD-RSH-CAM's by our DFT code. DD-RSH-CAM's share of exact exchange falls from 100% at short range to 8% at long range, which is the inverse of the crystal's electronic permittivity, and is half way between at 0.4 Å.", "As the Fermi level rises through the gap, the defect's charge goes from 0 to −1. (0/−1) is shallow: no deeper state of its hole was found, and a hydrogen-like model with a calculated band mass of 0.34 free-electron masses binds it by roughly 0.025 eV. No positive state was found to be stable in the gap.", "Counting from the valence-band top, the study from r²SCAN's energies, in HSE06's gap of 1.6 eV, has (0/−1) shallow, about 0.025 eV from the valence-band top by a hydrogen-like model.", "At a charge of −1, it has 2 P at 2.37 Å and 2 As at 2.43 Å, where Zn had 2 P at 2.36 Å and 2 As at 2.45 Å.", "In DD-RSH-CAM some of the charge is in a band at a charge of 0, so that state is left out.", "These further numbers aren't settled. A state at a charge of 0 isn't counted, since some of the charge is in a band. If it is counted, then by DD-RSH-CAM's own states, at 0 and −1, (0/−1) lies 0.06 eV above the valence-band top. The energy of so spread a hole depends on the cell. At its one k-point, the perfect crystal's highest filled level lies 0.24 eV below the valence-band top, and the hole gains up to 0.16 eV by exchange with itself."]}, "run_times": {"this_property": ["Our DFT code, r²SCAN DFPT permittivity and Born charges with their ground state (8 atoms, 128 k-points, 432-point k-mesh for the density and further k-points of its own for the field's response): 69 s on 16 vCPUs (AMD EPYC).", "Our DFT code, RPA@r²SCAN dielectric matrix at one q-point with its ground state (8 atoms, 4 k-points, 706 empty bands, 150 eV screening cutoff): 11 s on 16 vCPUs (AMD EPYC).", "Our DFT code, DD-RSH-CAM single point (8 atoms, 100 k-points): 56 s on 16 vCPUs (AMD EPYC).", "Our DFT code, DD-RSH-CAM's screened stand-in single point with band energies (8 atoms, 100 k-points, bands at 3 k-points): 81 s on 16 vCPUs (AMD EPYC).", "Our DFT code, r²SCAN single point (8 atoms, 60 k-points): 8 s on 4 vCPUs (AMD EPYC).", "Our DFT code, HSE06 single point with band energies (8 atoms, 100 k-points, bands at 3 k-points): 98 s on 16 vCPUs (AMD EPYC).", "Our DFT code, r²SCAN single point with band energies (8 atoms, 128 k-points, bands at 4 k-points): 13 s on 4 vCPUs (AMD EPYC).", "Our DFT code, r²SCAN DFPT Γ-point phonons, permittivity and Born charges with their ground state (8 atoms, 128 k-points, 432-point k-mesh for the density and further k-points of its own for the field's response): 1.7 min on 16 vCPUs (AMD EPYC).", "pydefect, finite-size charge corrections, 8 runs: 2 to 3 s each on 4 vCPUs (AMD EPYC), summing to 17 s.", "Its runs, timed or not, include those on the perfect crystal, and the semilocal search for the defect's structures."]}}